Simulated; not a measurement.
{"formula": "Sr2Sb2O2S3", "space_group": "C2/m", "property": "surface energy and band edges", "of": {"face": "(0 1 0)", "termination": "Sr2Sb2O2S3, with Sr2Sb2O2S3 at 1.95 Å beneath it as cut"}, "method": {"name": "r²SCAN on a slab, with HSE06 for the band edges that are marked so", "program": "dft", "known_error": "In our tests on ten faces, ionisation energies were on average 0.4 eV off in HSE06 and 0.8 in r²SCAN, and up to 1.1 and 1.7 too low (MgO), and seven faces' affinities 0.3 and 0.4 eV off on average, and up to 0.9 and 1.2; the surface energy is untested."}, "notes": ["The band edges given are the crystal's own.", "The surface stress is rough: in our test on one face of a metal, it went from 0.8 to 1.9 N/m with the mesh and the thickness.", "The cut breaks 7.9 Sb–S (2.71 to 2.84 Å), 7.9 Sr–S (3.23 to 3.33 Å) and 3.9 Sr–O (2.45 Å) bonds per nm², for the two new faces together.", "The slab is bare and stoichiometric. A learned potential (PET-OMat) chose its cut and starting positions, from which r²SCAN relaxed it, with its middle held. A reconstruction may have been missed.", "The values leave out spin–orbit coupling.", "The remaining notes are on the crystal's structure and ground state.", "The gap in r²SCAN is typically 20 to 30% too narrow, by our tests."], "caution": "Some of these results are doubtful; see the notes after them.", "values": {"surface_energy_J_per_m2": 0.72, "ionisation_energy_eV": 3.98, "electron_affinity_eV": 2.64, "ionisation_energy_hse06_eV": 4.18, "electron_affinity_hse06_eV": 2.54, "work_function_eV": 3.38, "gap_at_face_eV": 0.0, "tensile_surface_stress_averaged_over_directions_N_per_m": 0.2, "outer_atoms_move_out_from_slab_middle_A": {"Sr": -0.01, "Sb": -0.05, "O": 0.09, "S": {"least": -0.19, "greatest": -0.01}}}, "structure": {"cell": {"a": 13.006, "b": 3.904, "c": 9.479, "beta": 124.6}, "sites": [["Sr", "4i", 0.0933, 0, 0.3881], ["Sb", "4i", 0.3079, 0, 0.8576], ["O", "4i", 0.3151, 0, 0.6581], ["S", "2a", 0, 0, 0], ["S", "4i", 0.3661, 0, 0.2988]], "relaxed_in": "r²SCAN", "starting_structure": "a calculated one, made by putting other elements into a structure from the Materials Project or the Crystallography Open Database and relaxing it with the learned potential PET-OMat", "slab": {"atoms": 81, "thickness_A": 17.6, "surface_cell": {"a": 9.48, "b": 10.91, "gamma": 78.9}}}, "ground_state": {"method": "r²SCAN", "program": "dft", "energy_above_hull_meV_per_atom": 5, "magnetic_order": "none"}, "notes_on_the_results": {"notes": ["The surface energy isn't converged with thickness: a thinner slab gives 0.64 J/m².", "The face has states of its own at the Fermi level. Moments or a larger reconstruction could open a gap and lower the energy.", "HSE06 was run on a mesh that is coarse for a slab with no gap, so its band edges are less sure.", "The surface stress isn't converged with thickness: a thinner slab gives 0.7 N/m.", "Another cut of this face, which the learned potential puts about as low or lower, wasn't calculated to the end or failed a check."]}, "run_times": {"this_property": ["The learned potential PET-OMat, first guess at the structure, which DFT may not use (9 atoms): 12 s on 4 vCPUs (AMD EPYC).", "The learned potential PET-OMat, screening and relaxations of candidate slabs, 3 runs (at most 128 atoms): from 58 s (1 face) to 4.8 min (14 faces) on 16 vCPUs (AMD EPYC), summing to 7.2 min.", "r²SCAN relaxation in a fixed cell, 9 runs (cell with vacuum): from 11 s (18 atoms, 10 k-points, 7 steps) to 2.4 min (81 atoms, 16 k-points, 5 steps) on 16 vCPUs, summing to 9.0 min.", "r²SCAN single point, 7 runs: from 9 s (9 atoms, 72 k-points) to 47 s (36 atoms, 4 k-points, cell with vacuum) on 4 vCPUs (Intel Xeon), summing to 2.9 min.", "r²SCAN single point, 9 runs: from 19 s (27 atoms, 18 k-points, cell with vacuum) to 3.6 min (81 atoms, 30 k-points, cell with vacuum) on 16 vCPUs, summing to 8.0 min.", "r²SCAN single point with band energies, 4 runs (cell with vacuum): from 46 s (27 atoms, 18 k-points, bands at 32 k-points) to 4.0 min (81 atoms, 30 k-points, bands at 14 k-points) on 16 vCPUs (Intel Xeon), summing to 8.5 min.", "r²SCAN single point with band energies, 2 runs (9 atoms, bands at 1 k-point): 10 s (54 k-points) and 12 s (81 k-points) on 4 vCPUs (Intel Xeon).", "HSE06 single point with band energies (9 atoms, 81 k-points, bands at 3 k-points): 10 s on 16 vCPUs (AMD EPYC).", "HSE06 single point, 3 runs (cell with vacuum): from 40 s (18 atoms, 8 k-points) to 3.9 min (54 atoms, 6 k-points) on 16 vCPUs (Intel Xeon), summing to 5.5 min.", "Together these used 10 vCPU-hours.", "These runs were for 4 cuts of its faces together."]}}